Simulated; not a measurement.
{"formula": "ScTaFeRu", "space_group": "P4mm", "property": "Bader charges", "method": {"name": "r²SCAN, with Bader's analysis of the density", "program": "our DFT code", "known_error": "In our tests on over 100 crystals, our DFT code's and VASP's mean charges of an element differed by 0.01 e in the median, and by about 0.3 e at most, in perchlorates, where our DFT code's match a calculation with all the electrons."}, "notes": ["A Bader charge is not an oxidation state: in a salt it's usually smaller, and in an alloy it also counts how the atoms share the space.", "Our own script averages the atoms' charges, and gives any maximum of the density on a bond between two like atoms of a non-metal or metalloid to those atoms.", "Electrons between the atoms, as in an electride, count as an atom's unless the density has a maximum there.", "The values leave out spin–orbit coupling.", "The remaining notes are on the crystal's structure and ground state.", "r²SCAN puts the magnetic metals Cr, Fe and Co too low in energy beside many of their compounds, so one that has been made can seem unstable, most of all where that element is among its competing phases.", "r²SCAN can give a metal moments that are too large, or that the real one lacks, and can choose the wrong order."], "caution": "The crystal's structure or ground state is in some doubt; see the notes after the results.", "values": {"mean_charges_e": {"Sc": 1.47, "Ta": 1.07, "Fe": -1.07, "Ru": -1.48}, "mean_basin_volumes_Å3": {"Sc": 10.2, "Ta": 14.0, "Fe": 16.7, "Ru": 20.6}}, "structure": {"cell": {"a": 3.127, "c": 6.299}, "sites": [["Sc", "1a", 0, 0, 0], ["Ta", "1a", 0, 0, 0.4865], ["Fe", "1b", 0.5, 0.5, 0.2655], ["Ru", "1b", 0.5, 0.5, 0.732]], "relaxed_in": "r²SCAN", "starting_structure": "a calculated one from the Alexandria database"}, "ground_state": {"method": "r²SCAN", "program": "our DFT code", "energy_above_hull_meV_per_atom": 58, "magnetic_order": "antiferromagnetic", "kind_of_order_is_decided_in_this_method": false}, "notes_on_the_results": {"notes": ["The remaining notes are on the crystal's structure and ground state.", "The magnetic order is undecided, since the lowest states are too close to rank with confidence."]}, "run_times": {"this_property": ["Our DFT code, r²SCAN single point with Bader charges (8 atoms, 1,728 k-points, spin-polarised): 46 s on 16 vCPUs (AMD EPYC)."]}}